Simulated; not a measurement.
{"material": "amorphous SiO₂/largely crystalline HfO₂ with an oxide layer of 75% Sc and 25% In", "family": "dipole layers between amorphous silica and largely crystalline hafnia", "design": {"dopant": "Sc", "codopant": "In", "share": 25}, "added_cations_1e14_per_cm2": {"In": 1.81, "Sc": 5.44}, "method": "Learned potentials made this structure. NEP89 quenched the two films, and PET-MAD relaxed them, and then, with every mass set to 25 u, melted the middle of the stack at 5000 K, held it at 3200 K for 4.5 ps, cooled it to 1400 K in 9 ps and then to 100 K, and relaxed it. r²SCAN at 500 eV (PAW, Γ point, dipole correction) then relaxed it for up to 12 steps, towards 0.12 eV/Å. Atoms tagged 0 stayed where the potentials put them, and those tagged 2 moved as one body. The undoped stacks' and crystalline oxides' values were calculated beforehand in the DFT code, with the same PAW files. A threshold shift is the vacuum step of a blank, which is the same stack with a layer of HfO₂, less this stack's.", "check_against_measurements": "This method missed its check: for six elements, differences between mean shifts were 0.32 V off, where 0.25 was allowed and predicting no change gives 0.44. That supports a large change's direction, and not its size. The other quantities are unchecked. No measured shift was compared for In. Measured with Sc alone, in other stacks: −0.05 V for a whole film of its oxide, with fixed charge taken out (Adachi et al., ECS Transactions 11(4), 157, 2007).", "limits": "There is no silicon channel, gate metal or fixed charge, and the layer was put at the interface by hand. The potentials have no explicit long-range electrostatics. PET-MAD's energies favour large dipoles more than r²SCAN's do, so it probably exaggerates differences between layers. The slab's free faces can set its gap. The melt's height is fixed by an assumed volume for each oxide, which the added thickness mostly repeats.", "note": "This is one small glass. Its step scatters from glass to glass by 0.6 to 1.2 V, depending on the layer, so only the mean of many is a prediction. A state's shares are as the DFT code divides it among the atoms, and another division would give other shares.", "zero_of_the_shifts": "The blank only adds HfO₂ to HfO₂, which should shift nothing, yet its vacuum step lies 0.26 ± 0.05 V from that of the stack with no layer, for an unknown cause. So the zero of these shifts is unsure by about that much, and those from the blank were mostly more negative than the measured ones. This layer's mean shift is negative from the blank and positive from the stack with no layer, so the calculation doesn't show which way it moves a threshold.", "threshold_shift_of_all_cells_V": {"mean": -0.006, "standard_error": 0.071, "cells": 124, "mean_from_the_stack_with_no_layer": 0.261}, "r2SCAN": {"vacuum_step_hafnia_less_silica_eV": -1.853, "slab_gap_eV": 3.859, "highest_filled_state_shares": {"Si": 0.01, "O": 0.94, "Hf": 0.0, "Sc": 0.03, "In": 0.02}, "lowest_empty_state_shares": {"Si": 0.02, "O": 0.5, "Hf": 0.11, "Sc": 0.08, "In": 0.29}, "threshold_shift_V": 0.012, "largest_force_left_eV_per_angstrom": 0.114, "dopants": {"In": {"effective_coordination_number": 4.11, "oxygen_bond_angstrom": 2.115, "share_of_its_oxygens_on_Si": 0.33, "share_of_its_oxygens_on_Hf": 0.44}, "Sc": {"effective_coordination_number": 4.91, "oxygen_bond_angstrom": 2.08, "share_of_its_oxygens_on_Si": 0.46, "share_of_its_oxygens_on_Hf": 0.46}}, "Si_O_Si_bridges": 40, "oxygens_on_one_Si": 16, "O_O_bonds": 0}, "structure_from_the_learned_potentials": {"cell_angstrom": [10.5, 10.5, 29.0], "elements": "Si O O O O Si Si O O O Si O Si O O Si Si O Si Si O O O O O O O Si O O Si O O O O O O O Si O Si Si O O Si O Si O O O O Si O O O O Si O O O Si O O Si O O Si O O Si Si Si O O O O Hf O O Hf Hf O O O O O Hf O O O O O Hf O O O Hf O O O O O O Hf O O Hf Hf Hf O O O O O Hf O O Hf Hf Hf O O Hf O O Hf O O O O Hf Hf O O Hf O Hf O Hf Hf O Hf Hf O Sc O O O Sc O O O O Sc O O O O In Sc Sc Sc In O", "tags": "11111010010010001101010101001101001111001001101010010010000111100101101111211121121112111212112221221111212212122111111222222121212211222212222211111111111111111111", "positions_angstrom": [[7.835, 2.562, 12.852], [7.105, 9.002, 12.368], [1.878, 9.432, 12.296], [8.478, 7.593, 10.732], [8.898, 3.178, 13.893], [1.683, 9.349, 6.009], [9.297, 6.591, 9.757], [3.358, 4.165, 8.604], [4.925, 0.256, 5.766], [6.04, 6.704, 11.352], [9.61, 0.079, 6.193], [5.833, 0.377, 8.233], [4.498, 1.773, 11.122], [0.012, 7.313, 8.885], [5.95, 8.423, 5.437], [5.747, 9.278, 8.503], [7.645, 1.804, 10.069], [1.219, 4.048, 12.45], [7.364, 8.308, 6.281], [8.224, 10.182, 12.018], [2.105, 6.207, 7.852], [0.797, 6.653, 12.644], [8.967, 1.576, 6.015], [7.633, 0.884, 13.028], [4.511, 8.769, 7.558], [5.341, 8.744, 9.962], [7.072, 8.589, 7.864], [4.584, 9.181, 5.963], [5.218, 5.3, 14.347], [3.86, 2.893, 12.221], [1.116, 0.447, 8.314], [6.018, 1.91, 10.55], [8.209, 4.13, 6.705], [3.106, 8.949, 5.286], [8.965, 5.625, 17.996], [2.966, 6.931, 15.207], [8.088, 0.268, 10.484], [3.892, 0.312, 11.545], [8.014, 2.541, 6.937], [8.266, 6.064, 8.605], [7.401, 7.376, 11.956], [0.682, 6.831, 7.48], [0.907, 7.991, 6.402], [1.564, 1.537, 11.867], [4.728, 7.344, 10.589], [1.533, 2.036, 8.299], [2.183, 2.769, 12.683], [8.243, 2.182, 8.509], [1.839, 5.392, 10.479], [2.145, 10.183, 7.32], [6.48, 2.259, 6.529], [2.214, 0.133, 11.32], [10.131, 0.107, 7.75], [10.202, 5.732, 6.824], [6.502, 3.361, 13.268], [7.892, 6.78, 6.112], [8.597, 5.654, 7.056], [3.987, 2.076, 7.339], [8.492, 9.428, 5.873], [9.866, 5.417, 10.749], [0.734, 5.401, 11.665], [4.035, 6.4, 9.496], [8.293, 2.724, 11.262], [5.31, 1.259, 6.97], [0.48, 10.253, 5.315], [3.517, 1.984, 9.898], [3.064, 2.584, 8.537], [1.521, 10.425, 9.829], [3.692, 7.461, 11.809], [2.675, 5.5, 9.172], [2.464, 8.228, 16.037], [8.876, 6.477, 16.514], [9.093, 3.032, 18.031], [5.09, 1.245, 14.573], [1.949, 9.298, 21.901], [9.381, 7.955, 16.991], [7.134, 9.52, 18.09], [2.186, 8.031, 17.648], [8.948, 9.298, 21.899], [1.75, 1.278, 19.617], [3.703, 9.503, 18.272], [3.7, 8.972, 23.714], [1.134, 8.85, 15.318], [0.685, 3.724, 16.489], [0.146, 0.161, 20.084], [1.945, 1.326, 21.699], [0.402, 4.088, 18.472], [7.43, 7.973, 19.389], [3.803, 5.465, 20.0], [5.448, 4.046, 21.899], [2.263, 2.892, 18.45], [8.949, 4.05, 21.903], [5.448, 6.76, 19.569], [5.458, 0.238, 18.089], [3.698, 1.279, 23.654], [0.197, 6.531, 23.664], [3.7, 10.411, 22.183], [0.088, 1.272, 15.962], [7.199, 6.53, 23.659], [1.95, 4.05, 21.898], [9.385, 5.424, 15.417], [7.207, 0.149, 20.018], [3.678, 0.445, 19.97], [5.615, 1.489, 19.647], [0.201, 3.72, 23.713], [5.372, 8.196, 18.053], [5.448, 7.826, 23.289], [0.198, 10.413, 22.184], [7.16, 4.102, 18.232], [7.197, 3.72, 23.715], [3.74, 3.488, 16.231], [0.198, 8.974, 23.712], [8.946, 1.326, 21.703], [1.957, 5.472, 18.135], [3.724, 4.366, 17.964], [7.326, 3.739, 16.268], [0.176, 5.411, 20.067], [9.019, 1.47, 19.54], [9.108, 6.901, 19.648], [8.948, 7.826, 23.29], [8.95, 6.577, 21.705], [3.7, 6.53, 23.661], [5.448, 2.574, 23.289], [5.446, 1.325, 21.703], [0.198, 1.28, 23.656], [1.947, 6.919, 19.541], [7.197, 8.971, 23.714], [5.294, 8.112, 14.204], [5.446, 6.573, 21.706], [5.403, 5.623, 17.834], [8.949, 2.575, 23.289], [1.948, 7.827, 23.293], [2.45, 2.558, 14.244], [7.111, 5.439, 19.975], [0.199, 5.165, 22.19], [5.45, 9.296, 21.897], [3.699, 5.164, 22.188], [7.199, 1.279, 23.66], [4.124, 6.728, 13.591], [7.199, 5.162, 22.188], [1.947, 6.577, 21.708], [1.949, 2.575, 23.285], [7.2, 10.413, 22.186], [3.698, 3.721, 23.713], [0.546, 8.513, 13.252], [1.949, 0.21, 17.867], [7.295, 6.542, 16.093], [6.819, 9.248, 16.113], [4.683, 3.083, 14.401], [8.854, 0.11, 17.983], [7.883, 6.485, 13.166], [7.328, 2.637, 19.698], [0.234, 7.944, 19.601], [1.914, 2.234, 16.181], [5.214, 3.156, 18.638], [0.213, 2.638, 19.872], [3.625, 8.098, 19.791], [3.767, 9.206, 16.195], [6.047, 10.06, 14.337], [5.619, 7.505, 16.159], [7.436, 4.997, 14.463], [9.391, 3.072, 15.866], [0.009, 9.872, 16.868], [9.61, 9.652, 12.549]]}, "structure_after_r2SCAN": {"cell_angstrom": [10.5, 10.5, 29.0], "elements": "Si O O O O Si Si O O O Si O Si O O Si Si O Si Si O O O O O O O Si O O Si O O O O O O O Si O Si Si O O Si O Si O O O O Si O O O O Si O O O Si O O Si O O Si O O Si Si Si O O O O Hf O O Hf Hf O O O O O Hf O O O O O Hf O O O Hf O O O O O O Hf O O Hf Hf Hf O O O O O Hf O O Hf Hf Hf O O Hf O O Hf O O O O Hf Hf O O Hf O Hf O Hf Hf O Hf Hf O Sc O O O Sc O O O O Sc O O O O In Sc Sc Sc In O", "tags": "11111010010010001101010101001101001111001001101010010010000111100101101111211121121112111212112221221111212212122111111222222121212211222212222211111111111111111111", "positions_angstrom": [[7.876, 2.671, 12.76], [7.102, 9.12, 12.299], [1.905, 9.418, 12.269], [8.442, 7.667, 10.659], [8.945, 3.338, 13.756], [1.683, 9.349, 6.009], [9.281, 6.625, 9.747], [3.358, 4.165, 8.604], [4.925, 0.256, 5.766], [6.017, 6.766, 11.379], [9.61, 0.079, 6.193], [5.833, 0.377, 8.233], [4.518, 1.777, 11.088], [0.012, 7.313, 8.885], [5.95, 8.423, 5.437], [5.747, 9.278, 8.503], [7.66, 1.836, 10.044], [1.196, 4.036, 12.382], [7.364, 8.308, 6.281], [8.258, 10.273, 11.988], [2.105, 6.207, 7.852], [0.85, 6.651, 12.641], [8.967, 1.576, 6.015], [7.703, 1.003, 12.971], [4.511, 8.769, 7.558], [5.339, 8.76, 9.959], [7.072, 8.589, 7.864], [4.584, 9.181, 5.963], [5.277, 5.417, 14.273], [3.863, 2.956, 12.106], [1.116, 0.447, 8.314], [6.042, 1.919, 10.544], [8.209, 4.13, 6.705], [3.106, 8.949, 5.286], [9.054, 5.83, 17.813], [3.024, 7.075, 15.12], [8.135, 0.318, 10.449], [3.924, 0.329, 11.581], [8.014, 2.541, 6.937], [8.266, 6.064, 8.605], [7.391, 7.492, 11.909], [0.682, 6.831, 7.48], [0.907, 7.991, 6.402], [1.588, 1.53, 11.843], [4.72, 7.356, 10.548], [1.533, 2.036, 8.299], [2.203, 2.793, 12.608], [8.243, 2.182, 8.509], [1.818, 5.42, 10.458], [2.145, 10.183, 7.32], [6.48, 2.259, 6.529], [2.244, 0.127, 11.307], [10.131, 0.107, 7.75], [10.202, 5.732, 6.824], [6.545, 3.484, 13.152], [7.892, 6.78, 6.112], [8.597, 5.654, 7.056], [3.987, 2.076, 7.339], [8.492, 9.428, 5.873], [9.837, 5.472, 10.77], [0.724, 5.416, 11.649], [4.062, 6.377, 9.471], [8.32, 2.806, 11.176], [5.31, 1.259, 6.97], [0.48, 10.253, 5.315], [3.544, 1.895, 9.845], [3.064, 2.584, 8.537], [1.544, 10.414, 9.82], [3.64, 7.492, 11.717], [2.675, 5.5, 9.172], [2.541, 8.422, 15.868], [8.964, 6.657, 16.322], [9.178, 3.259, 17.847], [5.131, 1.367, 14.415], [2.037, 9.566, 21.675], [9.451, 8.143, 16.806], [7.202, 9.739, 17.849], [2.273, 8.293, 17.484], [9.036, 9.566, 21.674], [1.84, 1.526, 19.407], [3.803, 9.752, 18.056], [3.787, 9.24, 23.488], [1.186, 9.002, 15.167], [0.793, 3.885, 16.339], [0.237, 0.404, 19.849], [2.033, 1.594, 21.474], [0.493, 4.326, 18.281], [7.504, 8.208, 19.17], [3.878, 5.723, 19.79], [5.536, 4.315, 21.674], [2.366, 3.161, 18.322], [9.037, 4.318, 21.677], [5.526, 7.01, 19.357], [5.544, 0.483, 17.85], [3.786, 1.547, 23.428], [0.285, 6.8, 23.438], [3.788, 10.679, 21.957], [0.146, 1.462, 15.771], [7.287, 6.798, 23.433], [2.038, 4.318, 21.672], [9.478, 5.578, 15.259], [7.285, 0.392, 19.795], [3.769, 0.684, 19.748], [5.698, 1.728, 19.419], [0.289, 3.988, 23.487], [5.439, 8.435, 17.849], [5.536, 8.094, 23.064], [0.285, 10.681, 21.958], [7.244, 4.328, 18.046], [7.285, 3.988, 23.489], [3.813, 3.628, 16.082], [0.286, 9.242, 23.487], [9.034, 1.594, 21.477], [2.038, 5.723, 17.918], [3.799, 4.604, 17.75], [7.386, 3.895, 16.109], [0.262, 5.674, 19.855], [9.098, 1.702, 19.314], [9.198, 7.158, 19.417], [9.036, 8.094, 23.064], [9.038, 6.846, 21.48], [3.788, 6.798, 23.436], [5.536, 2.843, 23.063], [5.534, 1.593, 21.477], [0.286, 1.548, 23.43], [2.034, 7.166, 19.326], [7.284, 9.24, 23.488], [5.298, 8.187, 14.052], [5.534, 6.841, 21.48], [5.455, 5.887, 17.607], [9.036, 2.843, 23.063], [2.035, 8.095, 23.068], [2.521, 2.62, 14.156], [7.184, 5.687, 19.763], [0.287, 5.433, 21.965], [5.537, 9.565, 21.672], [3.787, 5.432, 21.962], [7.287, 1.547, 23.434], [4.136, 6.791, 13.483], [7.287, 5.43, 21.962], [2.035, 6.846, 21.483], [2.037, 2.843, 23.06], [7.288, 10.681, 21.96], [3.786, 3.989, 23.488], [0.532, 8.52, 13.184], [2.061, 0.514, 17.61], [7.381, 6.685, 15.941], [6.888, 9.387, 15.903], [4.733, 3.193, 14.266], [8.92, 0.332, 17.759], [7.943, 6.65, 13.116], [7.411, 2.87, 19.494], [0.321, 8.2, 19.379], [2.002, 2.358, 16.083], [5.294, 3.42, 18.466], [0.292, 2.871, 19.667], [3.71, 8.362, 19.594], [3.829, 9.422, 15.971], [5.99, 10.142, 14.175], [5.69, 7.604, 16.001], [7.477, 5.114, 14.333], [9.499, 3.245, 15.703], [0.073, 10.077, 16.666], [9.627, 9.703, 12.514]]}, "run_times": ["melt and quench of 2 cells with the learned potential PET-MAD, 64 runs (164 atoms): 2,433 to 5,319 s each on 4 vCPUs (AMD EPYC, Intel Xeon).", "r²SCAN relaxation, 126 runs (164 atoms): 102 to 1,076 s each on 16 vCPUs (AMD EPYC, Intel Xeon).", "HSE06 single point, 4 runs (164 atoms): 652 to 1,494 s each on 16 vCPUs (AMD EPYC, Intel Xeon)."]}